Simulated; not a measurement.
{"formula": "Bi3FeO7", "space_group": "P2_1", "property": "shifts of the vibrations at Γ with pressure", "method": {"name": "harmonic modes at Γ, from force constants by displacements in r²SCAN+U, in cells with 2% less and more volume, with the shape and atoms relaxed, in the same magnetic order", "program": "The DFT code, with our own scripts for the modes and their slopes", "known_error": "We haven't tested a magnet's slopes against measurement, but in 14 insulators without moments, half of 62 measured slopes, all under 10 cm⁻¹ per GPa, were met within 0.4."}, "notes": ["A Grüneisen parameter is −d ln ν/d ln V, and a slope is that times the frequency over the bulk modulus, both at zero pressure and 0 K.", "In our tests, two codes' Grüneisen parameters differed by up to 0.15 for lines above 170 cm⁻¹, and mostly by up to 0.4 for those from 90 to 150, and none under 90 was compared. For a line near 90 cm⁻¹ that pressure softens fast, they were −5.9 and −4.4.", "Polar modes are taken at their transverse frequencies.", "The cell's angles change too, so the axes' changes needn't add up to the volume's.", "The vibrations are calculated without spin–orbit coupling, which can shift them with such heavy atoms.", "The remaining notes are on the crystal's structure and ground state.", "In our tests on oxides, the gap in r²SCAN with a U missed measured ones by 0.5 eV on average, and was about as often too wide as too narrow.", "r²SCAN+U can choose the wrong magnetic order, or give one to a crystal that really has none."], "caution": "The crystal's structure or ground state is in some doubt; see the notes after the results.", "values": {"highest_mode_slope_cm-1_per_GPa": 5.5, "highest_mode_gruneisen_parameter": 0.88, "least_gruneisen_parameter_of_modes_from_50_cm-1": -2.8, "modes": [{"frequency_cm-1": 50, "symmetry": "A", "allowed_in": "Raman and infrared", "gruneisen_parameter": -0.5, "slope_cm-1_per_GPa": -0.3, "kinetic_energy_and_motion": "Bi 93%"}, {"frequency_cm-1": 58, "symmetry": "A", "allowed_in": "Raman and infrared", "gruneisen_parameter": -2.8, "slope_cm-1_per_GPa": -1.6, "kinetic_energy_and_motion": "Bi 79%, O 19%"}, {"frequency_cm-1": 68, "symmetry": "A", "allowed_in": "Raman and infrared", "gruneisen_parameter": 0.8, "slope_cm-1_per_GPa": 0.5, "kinetic_energy_and_motion": "Bi 88%"}, {"frequency_cm-1": 69, "symmetry": "B", "allowed_in": "Raman and infrared", "gruneisen_parameter": -0.9, "slope_cm-1_per_GPa": -0.6, "kinetic_energy_and_motion": "Bi 96%"}, {"frequency_cm-1": 72, "symmetry": "A", "allowed_in": "Raman and infrared", "gruneisen_parameter": 1.1, "slope_cm-1_per_GPa": 0.8, "kinetic_energy_and_motion": "Bi 92%"}, {"frequency_cm-1": 82, "symmetry": "B", "allowed_in": "Raman and infrared", "gruneisen_parameter": 0.6, "slope_cm-1_per_GPa": 0.5, "kinetic_energy_and_motion": "Bi 81%"}, {"frequency_cm-1": 84, "symmetry": "A", "allowed_in": "Raman and infrared", "gruneisen_parameter": -0.4, "slope_cm-1_per_GPa": -0.3, "kinetic_energy_and_motion": "Bi 81%, O 17%"}, {"frequency_cm-1": 103, "symmetry": "B", "allowed_in": "Raman and infrared", "gruneisen_parameter": 1.4, "slope_cm-1_per_GPa": 1.4, "kinetic_energy_and_motion": "Bi 84%"}, {"frequency_cm-1": 103, "symmetry": "A", "allowed_in": "Raman and infrared", "gruneisen_parameter": 0.7, "slope_cm-1_per_GPa": 0.7, "kinetic_energy_and_motion": "Bi 76%, O 22%"}, {"frequency_cm-1": 113, "symmetry": "A", "allowed_in": "Raman and infrared", "gruneisen_parameter": 0.5, "slope_cm-1_per_GPa": 0.6, "kinetic_energy_and_motion": "Bi 72%, O 23%"}, {"frequency_cm-1": 116, "symmetry": "B", "allowed_in": "Raman and infrared", "gruneisen_parameter": 1.3, "slope_cm-1_per_GPa": 1.5, "kinetic_energy_and_motion": "Bi 88%"}, {"frequency_cm-1": 117, "symmetry": "A", "allowed_in": "Raman and infrared", "gruneisen_parameter": 0.4, "slope_cm-1_per_GPa": 0.5, "kinetic_energy_and_motion": "O 40%, Fe 32%, Bi 27%"}, {"frequency_cm-1": 129, "symmetry": "B", "allowed_in": "Raman and infrared", "gruneisen_parameter": 1.0, "slope_cm-1_per_GPa": 1.3, "kinetic_energy_and_motion": "Bi 80%, O 19%"}, {"frequency_cm-1": 135, "symmetry": "B", "allowed_in": "Raman and infrared", "gruneisen_parameter": 1.4, "slope_cm-1_per_GPa": 1.8, "kinetic_energy_and_motion": "Bi 83%, O 15%"}, {"frequency_cm-1": 141, "symmetry": "A", "allowed_in": "Raman and infrared", "gruneisen_parameter": -1.3, "slope_cm-1_per_GPa": -1.8, "kinetic_energy_and_motion": "O 54%, Bi 35%"}, {"frequency_cm-1": 153, "symmetry": "A", "allowed_in": "Raman and infrared", "gruneisen_parameter": 0.9, "slope_cm-1_per_GPa": 1.4, "kinetic_energy_and_motion": "Bi 71%, O 27%"}, {"frequency_cm-1": 156, "symmetry": "B", "allowed_in": "Raman and infrared", "gruneisen_parameter": 0.4, "slope_cm-1_per_GPa": 0.7, "kinetic_energy_and_motion": "Bi 55%, O 38%"}, {"frequency_cm-1": 169, "symmetry": "B", "allowed_in": "Raman and infrared", "gruneisen_parameter": 0.8, "slope_cm-1_per_GPa": 1.4, "kinetic_energy_and_motion": "O 56%, Bi 27%, Fe 17%"}, {"frequency_cm-1": 170, "symmetry": "A", "allowed_in": "Raman and infrared", "gruneisen_parameter": 0.38, "slope_cm-1_per_GPa": 0.6, "kinetic_energy_and_motion": "O 45%, Bi 40%"}, {"frequency_cm-1": 180, "symmetry": "A", "allowed_in": "Raman and infrared", "gruneisen_parameter": 0.22, "slope_cm-1_per_GPa": 0.4, "kinetic_energy_and_motion": "O 77%"}, {"frequency_cm-1": 192, "symmetry": "B", "allowed_in": "Raman and infrared", "gruneisen_parameter": 0.39, "slope_cm-1_per_GPa": 0.7, "kinetic_energy_and_motion": "O 78%, Fe 16%"}, {"frequency_cm-1": 193, "symmetry": "B", "allowed_in": "Raman and infrared", "gruneisen_parameter": 1.45, "slope_cm-1_per_GPa": 2.8, "kinetic_energy_and_motion": "Fe 54%, O 39%"}, {"frequency_cm-1": 202, "symmetry": "A", "allowed_in": "Raman and infrared", "gruneisen_parameter": 0.72, "slope_cm-1_per_GPa": 1.4, "kinetic_energy_and_motion": "Fe 48%, O 44%"}, {"frequency_cm-1": 215, "symmetry": "A", "allowed_in": "Raman and infrared", "gruneisen_parameter": 1.1, "slope_cm-1_per_GPa": 2.3, "kinetic_energy_and_motion": "O 78%, Fe 16%"}, {"frequency_cm-1": 225, "symmetry": "B", "allowed_in": "Raman and infrared", "gruneisen_parameter": 0.79, "slope_cm-1_per_GPa": 1.8, "kinetic_energy_and_motion": "O 68%, Bi 19%"}, {"frequency_cm-1": 226, "symmetry": "A", "allowed_in": "Raman and infrared", "gruneisen_parameter": 1.82, "slope_cm-1_per_GPa": 4.0, "kinetic_energy_and_motion": "Fe 62%, O 37%"}, {"frequency_cm-1": 226, "symmetry": "B", "allowed_in": "Raman and infrared", "gruneisen_parameter": 1.52, "slope_cm-1_per_GPa": 3.4, "kinetic_energy_and_motion": "O 59%, Fe 28%"}, {"frequency_cm-1": 239, "symmetry": "A", "allowed_in": "Raman and infrared", "gruneisen_parameter": 1.31, "slope_cm-1_per_GPa": 3.1, "kinetic_energy_and_motion": "O 73%, Fe 23%"}, {"frequency_cm-1": 243, "symmetry": "B", "allowed_in": "Raman and infrared", "gruneisen_parameter": 1.57, "slope_cm-1_per_GPa": 3.8, "kinetic_energy_and_motion": "O 64%, Bi 23%"}, {"frequency_cm-1": 253, "symmetry": "B", "allowed_in": "Raman and infrared", "gruneisen_parameter": 0.52, "slope_cm-1_per_GPa": 1.3, "kinetic_energy_and_motion": "O 81%"}, {"frequency_cm-1": 255, "symmetry": "A", "allowed_in": "Raman and infrared", "gruneisen_parameter": -0.27, "slope_cm-1_per_GPa": -0.7, "kinetic_energy_and_motion": "O 75%, Fe 17%"}, {"frequency_cm-1": 272, "symmetry": "A", "allowed_in": "Raman and infrared", "gruneisen_parameter": 0.09, "slope_cm-1_per_GPa": 0.2, "kinetic_energy_and_motion": "O 76%, Fe 22%"}, {"frequency_cm-1": 277, "symmetry": "B", "allowed_in": "Raman and infrared", "gruneisen_parameter": 1.16, "slope_cm-1_per_GPa": 3.2, "kinetic_energy_and_motion": "O 80%"}, {"frequency_cm-1": 279, "symmetry": "B", "allowed_in": "Raman and infrared", "gruneisen_parameter": 1.12, "slope_cm-1_per_GPa": 3.1, "kinetic_energy_and_motion": "O 46%, Fe 41%"}, {"frequency_cm-1": 305, "symmetry": "B", "allowed_in": "Raman and infrared", "gruneisen_parameter": 0.3, "slope_cm-1_per_GPa": 0.9, "kinetic_energy_and_motion": "O 66%, Fe 29%"}, {"frequency_cm-1": 313, "symmetry": "A", "allowed_in": "Raman and infrared", "gruneisen_parameter": -0.88, "slope_cm-1_per_GPa": -2.7, "kinetic_energy_and_motion": "O 97%"}, {"frequency_cm-1": 328, "symmetry": "B", "allowed_in": "Raman and infrared", "gruneisen_parameter": 0.87, "slope_cm-1_per_GPa": 2.8, "kinetic_energy_and_motion": "O 85%"}, {"frequency_cm-1": 330, "symmetry": "A", "allowed_in": "Raman and infrared", "gruneisen_parameter": 0.68, "slope_cm-1_per_GPa": 2.2, "kinetic_energy_and_motion": "O 97%"}, {"frequency_cm-1": 347, "symmetry": "B", "allowed_in": "Raman and infrared", "gruneisen_parameter": 0.44, "slope_cm-1_per_GPa": 1.5, "kinetic_energy_and_motion": "O 92%"}, {"frequency_cm-1": 361, "symmetry": "B", "allowed_in": "Raman and infrared", "gruneisen_parameter": 1.07, "slope_cm-1_per_GPa": 3.8, "kinetic_energy_and_motion": "O 93%"}, {"frequency_cm-1": 364, "symmetry": "A", "allowed_in": "Raman and infrared", "gruneisen_parameter": 0.75, "slope_cm-1_per_GPa": 2.7, "kinetic_energy_and_motion": "O 97%"}, {"frequency_cm-1": 381, "symmetry": "A", "allowed_in": "Raman and infrared", "gruneisen_parameter": 0.32, "slope_cm-1_per_GPa": 1.2, "kinetic_energy_and_motion": "O 98%"}, {"frequency_cm-1": 387, "symmetry": "B", "allowed_in": "Raman and infrared", "gruneisen_parameter": 0.06, "slope_cm-1_per_GPa": 0.2, "kinetic_energy_and_motion": "O 91%"}, {"frequency_cm-1": 388, "symmetry": "A", "allowed_in": "Raman and infrared", "gruneisen_parameter": 1.32, "slope_cm-1_per_GPa": 5.0, "kinetic_energy_and_motion": "O 92%; stretches Fe–O"}, {"frequency_cm-1": 395, "symmetry": "A", "allowed_in": "Raman and infrared", "gruneisen_parameter": 0.33, "slope_cm-1_per_GPa": 1.3, "kinetic_energy_and_motion": "O 97%"}, {"frequency_cm-1": 405, "symmetry": "B", "allowed_in": "Raman and infrared", "gruneisen_parameter": 1.2, "slope_cm-1_per_GPa": 4.8, "kinetic_energy_and_motion": "O 93%"}, {"frequency_cm-1": 413, "symmetry": "B", "allowed_in": "Raman and infrared", "gruneisen_parameter": 0.65, "slope_cm-1_per_GPa": 2.6, "kinetic_energy_and_motion": "O 95%"}, {"frequency_cm-1": 428, "symmetry": "B", "allowed_in": "Raman and infrared", "gruneisen_parameter": 1.06, "slope_cm-1_per_GPa": 4.5, "kinetic_energy_and_motion": "O 98%"}, {"frequency_cm-1": 435, "symmetry": "A", "allowed_in": "Raman and infrared", "gruneisen_parameter": 1.16, "slope_cm-1_per_GPa": 5.0, "kinetic_energy_and_motion": "O 98%"}, {"frequency_cm-1": 457, "symmetry": "B", "allowed_in": "Raman and infrared", "gruneisen_parameter": 0.37, "slope_cm-1_per_GPa": 1.7, "kinetic_energy_and_motion": "O 96%"}, {"frequency_cm-1": 466, "symmetry": "A", "allowed_in": "Raman and infrared", "gruneisen_parameter": 0.6, "slope_cm-1_per_GPa": 2.8, "kinetic_energy_and_motion": "O 97%"}, {"frequency_cm-1": 475, "symmetry": "A", "allowed_in": "Raman and infrared", "gruneisen_parameter": 1.17, "slope_cm-1_per_GPa": 5.5, "kinetic_energy_and_motion": "O 96%"}, {"frequency_cm-1": 485, "symmetry": "B", "allowed_in": "Raman and infrared", "gruneisen_parameter": 1.09, "slope_cm-1_per_GPa": 5.2, "kinetic_energy_and_motion": "O 98%"}, {"frequency_cm-1": 488, "symmetry": "B", "allowed_in": "Raman and infrared", "gruneisen_parameter": 0.87, "slope_cm-1_per_GPa": 4.2, "kinetic_energy_and_motion": "O 97%"}, {"frequency_cm-1": 517, "symmetry": "A", "allowed_in": "Raman and infrared", "gruneisen_parameter": 0.53, "slope_cm-1_per_GPa": 2.7, "kinetic_energy_and_motion": "O 97%"}, {"frequency_cm-1": 521, "symmetry": "B", "allowed_in": "Raman and infrared", "gruneisen_parameter": 0.7, "slope_cm-1_per_GPa": 3.6, "kinetic_energy_and_motion": "O 99%"}, {"frequency_cm-1": 529, "symmetry": "A", "allowed_in": "Raman and infrared", "gruneisen_parameter": 1.35, "slope_cm-1_per_GPa": 7.1, "kinetic_energy_and_motion": "O 99%; stretches Fe–O"}, {"frequency_cm-1": 532, "symmetry": "A", "allowed_in": "Raman and infrared", "gruneisen_parameter": 0.57, "slope_cm-1_per_GPa": 3.0, "kinetic_energy_and_motion": "O 97%"}, {"frequency_cm-1": 543, "symmetry": "B", "allowed_in": "Raman and infrared", "gruneisen_parameter": 0.5, "slope_cm-1_per_GPa": 2.7, "kinetic_energy_and_motion": "O 96%"}, {"frequency_cm-1": 583, "symmetry": "B", "allowed_in": "Raman and infrared", "gruneisen_parameter": 0.36, "slope_cm-1_per_GPa": 2.0, "kinetic_energy_and_motion": "O 98%; stretches Fe–O"}, {"frequency_cm-1": 590, "symmetry": "A", "allowed_in": "Raman and infrared", "gruneisen_parameter": 0.49, "slope_cm-1_per_GPa": 2.9, "kinetic_energy_and_motion": "O 98%"}, {"frequency_cm-1": 617, "symmetry": "A", "allowed_in": "Raman and infrared", "gruneisen_parameter": 0.58, "slope_cm-1_per_GPa": 3.6, "kinetic_energy_and_motion": "O 98%; stretches Fe–O"}, {"frequency_cm-1": 635, "symmetry": "B", "allowed_in": "Raman and infrared", "gruneisen_parameter": 0.88, "slope_cm-1_per_GPa": 5.5, "kinetic_energy_and_motion": "O 98%; stretches Fe–O"}], "bulk_modulus_GPa": 101, "percent_change_of_axes_for_1_percent_of_volume": {"a": 0.28, "b": 0.26, "c": 0.46}}, "structure": {"cell": {"a": 6.353, "b": 7.566, "c": 6.683, "beta": 107.32}, "sites": [["Bi", "2a", 0.0103, 0, 0.4937], ["Bi", "2a", 0.4432, 0.7396, 0.4327], ["Bi", "2a", 0.4515, 0.4828, 0.9815], ["Fe", "2a", 0.0138, 0.251, 0.0164], ["O", "2a", 0.0528, 0.2887, 0.308], ["O", "2a", 0.0827, 0.6959, 0.3109], ["O", "2a", 0.109, 0.5005, 0.9503], ["O", "2a", 0.3123, 0.8199, 0.0909], ["O", "2a", 0.3424, 0.2084, 0.0365], ["O", "2a", 0.3481, 0.4963, 0.6493], ["O", "2a", 0.4249, 0.01, 0.6942]], "relaxed_in": "r²SCAN+U (U = 2.5 eV on Fe)", "starting_structure": "a calculated one from the Alexandria database"}, "ground_state": {"method": "r²SCAN+U", "program": "dft", "energy_above_hull_meV_per_atom": 63, "magnetic_order": "antiferromagnetic"}, "notes_on_the_results": {"notes": ["A separate calculation of its harmonic spectrum, by frozen waves, found no imaginary mode at its own wavevectors.", "The remaining notes are on the crystal's structure and ground state.", "The crystal's relaxation began in space group C222_1 with 22 atoms in the primitive cell, and didn't keep that symmetry.", "The pattern of the opposed spins is in doubt, since the order that was lowest in rougher runs seems to lack a change of structure by which the ground state gained."]}, "run_times": {"this_property": ["r²SCAN+U relaxation in a fixed cell, 7 runs (44 atoms, 75 k-points, spin-polarised): from 6.4 min (5 steps) to 12 min (8 steps) on 16 vCPUs (AMD EPYC), summing to 65 min.", "r²SCAN+U finite-difference Γ-point phonons with their ground state, 3 runs (44 atoms, 40 k-points, spin-polarised): 76 to 89 min each on 16 vCPUs (AMD EPYC), summing to 4.0 h.", "Together these used 82 vCPU-hours."]}}